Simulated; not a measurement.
{"formula": "Ba6SrZr(BO3)6", "space_group": "R-3", "property": "point defect", "of": {"defect": "Li on Sr's site"}, "method": {"name": "HSE06 supercell at one k-point, with the atoms held where r²SCAN left them after a search in PBEsol, and corrected for its size", "program": "VASP 6.6.1, with our DFT code for the band gap and the permittivities, and pydefect 0.10.1 for the correction", "known_error": "Only two deep acceptors' levels were checked, which were 0.06 and 0.13 eV deeper than measured; it binds localised holes less deeply than our study in r²SCAN, by up to 2 eV in the widest gaps."}, "notes": ["Charges from +3 to −1 were calculated, in a supercell of 64 atoms whose images lie 9.9 Å apart. There, at one mean-value k-point, away from Γ, VASP relaxed 21 defect structures with PBEsol, and then, with r²SCAN, the best at each charge that the defect held. A relaxation stops, often at its first step in the second functional, once it is predicted to gain under 4 meV more in the first or 8 meV in the second, and that gain is counted. One that runs out of steps may have up to 50 meV left. The size correction (after Kumagai and Oba) uses a static permittivity of 11.6 to 12.1 by axis.", "Only the nearest neighbours are listed, so longer bonds may be left out.", "The remaining notes are on the crystal's structure and ground state.", "The gap in r²SCAN is typically 20 to 30% too narrow, by our tests."], "caution": "Some of these results are doubtful; see the notes after them.", "structure": {"cell": {"a": 12.982, "c": 9.627}, "sites": [["Ba", "18f", 0.0371, 0.4678, 0.3092], ["Sr", "3a", 0, 0, 0], ["Zr", "3b", 0, 0, 0.5], ["B", "18f", 0.0596, 0.1925, 0.2433], ["O", "18f", 0.0092, 0.2575, 0.1995], ["O", "18f", 0.0377, 0.8692, 0.1605], ["O", "18f", 0.0423, 0.1517, 0.3822]], "relaxed_in": "r²SCAN", "starting_structure": "a calculated one from the Materials Cloud three-dimensional crystals database, as copied in the data set Massive Atomic Diversity"}, "values": {"host_band_gap_eV": 5.88, "stable_charges": [0, -1], "further_charges_may_be_stable": true, "transition_levels": [{"charges": "0/-1", "above_valence_band_eV": 0.86, "below_conduction_band_eV": 5.02}]}, "ground_state": {"method": "r²SCAN", "program": "our DFT code", "energy_above_hull_meV_per_atom": 0, "magnetic_order": "none"}, "notes_on_the_results": {"notes": ["VASP then ran HSE06 on two of the defect's structures and on the perfect cell, with the atoms held. Those are the states that were stable in r²SCAN or might become so, and the hybrid hasn't tested any other charge. The valence-band top is the perfect cell's highest level, moved by r²SCAN's step from its k-point to the true top, and the gap of 5.9 eV is HSE06's by our DFT code.", "As the Fermi level rises through the gap, the defect's charge goes from 0 to −1. (0/−1) lies 0.86 eV above the valence-band top and 5.02 eV below the conduction-band bottom. No positive state was found to be stable in the gap (but no starting structure put a second hole into the first one's distortion).", "Counting from the valence-band top, the study from r²SCAN's energies, in the same gap, has (0/−1) at 1.52 eV. That study's energy at a charge of 0 isn't plain r²SCAN's, whose self-interaction tends to spread a carrier. The trapped hole's energy is taken from its orbital, as calculated in the same structure without that carrier.", "At a charge of −1, it has 3 O at 2.04 to 2.08 Å, where Sr had 6 O at 2.52 Å (of which 3 O are now 3.01 to 3.06 Å away), and lies 0.6 Å off the site. At a charge of 0, with one unpaired electron and 90% of the atoms' spin on two O, it has 3 O at 2.02 to 2.05 Å, where Sr had 6 O at 2.52 Å (of which 3 O are now 2.85 to 3.07 Å away), and lies 0.7 Å off the site.", "With self-interaction taken out, the study in r²SCAN traps a hole 1.52 eV from the valence-band top, at a charge of 0. Methods can differ by half an eV or more on such a carrier, even on one structure.", "At a charge of +3, r²SCAN's own state would be stable. It is left out, since this method can't put a further hole's energy on the same footing as the trapped first one's, so the defect may well turn positive.", "HSE06 often makes so wide a gap too narrow, by a few tenths of an eV or, in the widest, by over 2 eV, so levels may lie further from one edge or both than is given, and one just inside the true gap may be missed."]}, "run_times": {"this_property": ["Our DFT code, r²SCAN single point (32 atoms, 3×3×3 k-mesh): 8 s on 4 vCPUs (AMD EPYC).", "Our DFT code, HSE06 single point with band energies (32 atoms, 3×3×3 k-mesh, bands at 2 k-points): 2.4 min on 16 vCPUs (AMD EPYC).", "Our DFT code, r²SCAN single point with band energies (32 atoms, 54 k-points, bands at 4 k-points): 21 s on 4 vCPUs (Intel Xeon 6975P-C).", "Our DFT code, r²SCAN DFPT Γ-point phonons, permittivity and Born charges with their ground state (32 atoms, 3×3×3 k-mesh, further k-points of its own for the field's response): 65 s on 16 vCPUs (AMD EPYC).", "pydefect, finite-size charge corrections, 34 runs: 2 to 5 s each on 4 vCPUs, summing to 1.8 min.", "Its runs, timed or not, include those on the perfect crystal, and the semilocal search for the defect's structures."]}}